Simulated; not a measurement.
{"formula": "NaAuTe", "space_group": "P6_3/mmc", "property": "orbital make-up of the electronic states", "method": {"name": "r²SCAN+rVV10, with Löwdin's projections of the states", "program": "our DFT code", "known_error": "In our tests on 61 crystals, our DFT code and VASP agreed within 0.05 eV on a centre and 1 point on a share nine times in ten, but another choice of orbitals often changes a share by 10 to 60% of itself, and typically moves a centre by 0.1 eV, or by 0.3 for an early metal's d and 0.7 for a metal's p."}, "notes": ["Our DFT code projects the states on free atoms' orbitals, made orthogonal by Löwdin's method, and our own script averages over energy, so counts and shares are approximate.", "A shell's centre is the mean energy of the middle 80% of its filled states, over all its element's atoms, and its marks are the means around their 10% and 90% points. Its count includes its share of the bonds, so a formally empty shell has one too.", "Energies are from the Fermi level, and states are counted down to −12 eV, or −17 for Te 5s and Te 5p. A shell may have gaps between its marks, so its centre is a mean and needn't be a level. Weight in a distant band can pull a mark far out, and the centre too.", "Densities of states are of both spins, and are converged to about 5%, except beside narrow peaks and in dips. Those at the Fermi level are averaged over about 0.1 eV, so beside a steep edge they take in its tail.", "The rest of the states lies in shells that aren't named, such as most elements' outer s, or in no orbital, as between the atoms. Most metals' empty p shells aren't projected on, so their neighbours' counts and shares take in part of that weight.", "These states are calculated without spin–orbit coupling, which would split Au 5d and Te 5p."], "caution": "The crystal's structure or ground state is in some doubt; see the notes after the results.", "structure": {"cell": {"a": 4.651, "c": 8.244}, "sites": [["Na", "2a", 0, 0, 0], ["Au", "2c", "1/3", "2/3", 0.25], ["Te", "2d", "1/3", "2/3", 0.75]], "relaxed_in": "r²SCAN+rVV10", "starting_structure": "a measured one from the Crystallography Open Database"}, "values": {"filled_shells": {"Au 5d": {"electrons_per_atom": 9.7, "centre_eV": -4.59, "lower_mark_eV": -5.9, "upper_mark_eV": -3.0}, "Te 5s": {"electrons_per_atom": 1.8, "centre_eV": -12.12, "lower_mark_eV": -12.5, "upper_mark_eV": -7.7}, "Te 5p": {"electrons_per_atom": 4.8, "centre_eV": -3.43, "lower_mark_eV": -6.3, "upper_mark_eV": -1.3}}, "states_at_the_fermi_level_per_eV_per_atom": 0.029, "mean_states_per_eV_per_atom_in_ranges_from_the_fermi_level": {"−1.5 to 0 eV": 0.29, "−0.3 to 0 eV": 0.056, "0 to 0.3 eV": 0.014, "0 to 1.5 eV": 0.1}, "shares_at_the_fermi_level_percent": {"Te 5p": 66, "Au 5d": 26, "the rest": 7}, "states_at_the_fermi_level_per_eV_per_atom_of_its_element": {"Au 5d": 0.022, "Te 5s": 0.0, "Te 5p": 0.057}}, "ground_state": {"method": "r²SCAN+rVV10", "program": "our DFT code", "energy_above_hull_meV_per_atom": 19, "magnetic_order": "none"}, "notes_on_the_results": {"notes": ["Within 1.5 eV of the Fermi level the density of states, per eV and atom and averaged over about 0.1 eV, is highest (1.10) at −1.30 eV. It stays above half of that from −2.68 to −1.18 eV, which reaches beyond those 1.5 eV. Within 1.5 eV of the Fermi level it is lowest (0.009) at +0.10 eV.", "The remaining notes are on the crystal's structure and ground state.", "The ground state's bands, in r²SCAN+rVV10, touch or overlap only slightly, and that functional can close a real gap."]}, "run_times": {"this_property": ["Our DFT code, r²SCAN+rVV10 single point with density of states (6 atoms, 405 k-points, 2,048-point k-mesh for the density of states): 32 s on 4 vCPUs (AMD EPYC)."]}}